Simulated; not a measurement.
{"formula": "Mg8Zn2Sn", "space_group": "C2/m", "property": "electric field gradients and quadrupole couplings", "method": {"name": "r²SCAN", "program": "dft", "known_error": "In our tests on 74 crystals, 83 quadrupole couplings of various elements lay typically 10% from the measured ones, and within 25% four times in five, though small ones can be far off."}, "notes": ["The gradients are for atoms at rest. Vzz is the tensor's principal value of largest size. A coupling is the size of eQVzz/h, for the isotope's tabulated quadrupole moment Q (Stone, IAEA, INDC(NDS)-0833, 2021). A site's number counts its element's sites in the structure's order.", "Spin–orbit coupling is left out, which can move the gradients at and beside Sn. In our tests it moved some heavy elements' by next to nothing, and Bi's in Bi₂Se₃ by over half."], "caution": "Some of these results are doubtful; see the notes after them.", "structure": {"cell": {"a": 15.866, "b": 4.542, "c": 6.979, "beta": 113.72}, "sites": [["Mg", "4i", 0.1004, 0, 0.4681], ["Mg", "4i", 0.1767, 0, 0.9353], ["Mg", "4i", 0.3147, 0, 0.7251], ["Mg", "4i", 0.4709, 0, 0.251], ["Zn", "4i", 0.3128, 0, 0.3259], ["Sn", "2a", 0, 0, 0]], "relaxed_in": "r²SCAN", "starting_structure": "a calculated one from the Alexandria database"}, "values": {"sites": {"Mg1": {"Vzz_1e21_V_per_m2": 1.11, "asymmetry": 0.6, "isotope": "25Mg", "quadrupole_coupling_size_MHz": 5.34, "highest_NQR_line_MHz": 1.51}, "Mg2": {"Vzz_1e21_V_per_m2": -0.43, "asymmetry": 0.92, "isotope": "25Mg", "quadrupole_coupling_size_MHz": 2.06, "highest_NQR_line_MHz": 0.552}, "Mg3": {"Vzz_1e21_V_per_m2": -0.92, "asymmetry": 0.61, "isotope": "25Mg", "quadrupole_coupling_size_MHz": 4.42, "highest_NQR_line_MHz": 1.25}, "Mg4": {"Vzz_1e21_V_per_m2": 0.52, "asymmetry": 0.56, "isotope": "25Mg", "quadrupole_coupling_size_MHz": 2.49, "highest_NQR_line_MHz": 0.708}, "Zn": {"Vzz_1e21_V_per_m2": 1.83, "asymmetry": 0.52, "Vzz_axis": "towards a neighbouring Mg", "isotope": "67Zn", "quadrupole_coupling_size_MHz": 5.41, "highest_NQR_line_MHz": 1.55}, "Sn": {"Vzz_1e21_V_per_m2": 4.05, "asymmetry": 0.04}}}, "ground_state": {"method": "r²SCAN", "program": "dft", "energy_above_hull_meV_per_atom": 55, "magnetic_order": "none"}, "notes_on_the_results": {"notes": ["At Zn, a coarser mesh of k-points changes the gradient by 7%.", "At Mg1, Mg2, Mg3, Mg4 and Sn, a coarser mesh of k-points may change the gradient by up to a quarter, or by 0.04 × 10²¹ V/m² where it is small.", "Where the asymmetry is near 1, Vzz's sign and axis say little."]}, "run_times": {"this_property": ["r²SCAN single point with electric field gradients, 2 runs (11 atoms): 11 s (432 k-points) and 20 s (972 k-points) on 16 vCPUs (AMD EPYC)."]}}